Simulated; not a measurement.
{"formula": "Y3Mg3CuSi2", "space_group": "P-62m", "property": "relaxed structure and formation energy", "method": {"name": "r²SCAN", "program": "dft", "known_error": "On alloys and other crystals with few anions or none in our tests, it missed measured formation enthalpies by 0.05 eV per atom and volumes by 1.5% on average. Its competing phases and elements may have used any of our builds. Put on one zero, their energies agreed within 0.13 meV per atom in nine of ten, but about one magnetic run in fifty ended in another state."}, "notes": ["A learned potential took the relaxation's first steps, and DFT finished it. No distortion of lower symmetry was looked for, except any that an order of spins or orbitals brings, so the crystal may be unstable against one.", "The hull is built from a list of measured and predicted phases of these elements, in the same method. Most of those were relaxed by a learned potential and then loosely by DFT, which in a few left the potential's cell as it was.", "In our tests the cohesive energies of 22 transition metals missed by 0.4 eV per atom on average, and a compound carries its elements' errors in proportion.", "The states at the Fermi level are averaged over about 0.1 eV.", "The formation energy is relative to hcp Y (ferromagnetic in r²SCAN, unlike the real metal; the moments lower that metal by about 40 meV per Y atom), hcp Mg, fcc Cu and diamond Si.", "Our list of phases has no other structure of this formula, so none was compared."], "values": {"formation_energy_eV_per_atom": -0.565, "energy_above_hull_meV_per_atom": 0, "cohesive_energy_eV_per_atom": 3.98, "band_gap_eV": 0.0, "states_at_fermi_level_per_eV_per_atom": 0.21, "unenhanced_sommerfeld_coefficient_mJ_per_K2_per_mol_of_atoms": 0.5, "density_g_per_cm3": 3.99, "volume_Å3_per_atom": 21.22, "magnetic_order": "none", "dimensions_of_bonding": 3, "is_polar": false, "nearest_neighbours_Å": {"Mg–Cu": 2.75, "Mg–Si": 2.78, "Y–Cu": 2.99}, "neighbours": {"Y": "1 Cu at 2.99 Å, 4 Si at 3.04 Å and 6 Mg (2 at 3.26 and 4 at 3.36 Å)", "Mg": "2 Cu at 2.75 Å, 2 Si at 2.78 Å, 2 Mg at 3.02 Å and 6 Y (2 at 3.26 and 4 at 3.36 Å)", "Cu": "6 Mg at 2.75 Å and 3 Y at 2.99 Å", "Si": "3 Mg at 2.78 Å and 6 Y at 3.04 Å"}, "shortest_distances_of_other_pairs_Å": {"Y–Y": 3.75}, "lowest_mixture_of_other_formulas": [{"formula": "Y2MgSi2", "space_group": "P4/mbm", "share_of_atoms": 0.556, "formation_energy_eV_per_atom": -0.786, "structure_is_from": "the Materials Project"}, {"formula": "Y5Mg13Cu5", "space_group": "Cmcm", "share_of_atoms": 0.365, "formation_energy_eV_per_atom": -0.157, "structure_is_from": "the Materials Project"}, {"formula": "Y2MgCu2", "space_group": "P4/mbm", "share_of_atoms": 0.079, "formation_energy_eV_per_atom": -0.232, "structure_is_from": "the Materials Project"}], "energy_above_that_mixture_meV_per_atom": -53}, "structure": {"cell": {"a": 7.19, "c": 4.266}, "sites": [["Y", "3f", 0.4152, 0, 0], ["Mg", "3g", 0.7576, 0, 0.5], ["Cu", "1a", 0, 0, 0], ["Si", "2d", "1/3", "2/3", 0.5]], "relaxed_in": "r²SCAN", "before_relaxation": {"source": "a guess, made by putting other elements into another crystal's structure, and relaxing or resizing it with learned potentials", "space_group": "P-62m", "cell": {"a": 7.211, "c": 4.261}, "sites": [["Y", "3f", 0.4154, 0, 0], ["Mg", "3g", 0.7615, 0, 0.5], ["Cu", "1a", 0, 0, 0], ["Si", "2d", "1/3", "2/3", 0.5]]}}, "notes_on_the_results": {"notes": ["The relaxed crystal is itself among the listed phases, one built by analogy with a form of Y₃Mg₃CuGa₂.", "No lower state came from starting with parallel spins.", "It has no gap, as the valence and conduction bands overlap, by at least 0.23 eV."]}, "run_times": {"relaxation_and_ground_state": ["The learned potential PET-MAD, first guess at the structure, which DFT may not use (9 atoms): 10 s on 4 vCPUs (Intel Xeon).", "r²SCAN single point, 5 runs (9 atoms): from 10 s (200 k-points, light settings) to 16 s (200 k-points, spin-polarised, light settings) on 4 vCPUs (AMD EPYC), summing to 69 s.", "r²SCAN relaxation (9 atoms, 225 k-points, 5 steps): 17 s on 4 vCPUs (AMD EPYC).", "r²SCAN single point with band energies, 2 runs (9 atoms, 324 k-points): 8 s (bands at 120 k-points) and 16 s (bands at 321 k-points) on 16 vCPUs (AMD EPYC).", "r²SCAN single point with band energies (9 atoms, 324 k-points, bands at 54 k-points): 18 s on 4 vCPUs (AMD EPYC).", "Together these used 14 vCPU-minutes."]}}